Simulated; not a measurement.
{"formula": "Sc3HfZn4", "space_group": "P4/mmm", "property": "optical response and colour of a metal", "method": {"name": "r²SCAN", "program": "dft", "known_error": "In our tests on 21 metals, its reflectance near 633 nm missed the measured one by 4 percentage points in the median, but by 19 to 28 in copper, TiN and AuAl₂, and in an earlier test by 38 in VN."}, "notes": ["The spectrum is that of independent particles, without local fields or spin–orbit coupling. The free electrons' damping isn't calculated, but taken as 0.1 eV. The transitions between bands are smeared by 0.1 eV, and their lifetimes, which would smooth peaks and dips, are left out.", "A reflectance is a flat surface's at normal incidence, and the colour is that of its mirror reflection in daylight. They and ε are means over polarisations. The film is free-standing and has that mean ε, and the sunlight is AM1.5G. The sphere is far smaller than the wavelength, and a value for a range is a mean over photon energy.", "The lowest plasmon is taken as the first energy at which ε₁ rises through zero with an ε₂ under 2, or under 5 if that zero is sharp. The strongest peak of energy loss can lie far higher. Over 8 eV ε₁ often grazes zero, so the plasmon can be many eV wide, and another zero could have counted. Its energy hasn't been tested against measurement."], "values": {"unscreened_plasma_energy_of_free_electrons_eV": 3.56, "least_unscreened_plasma_energy_over_polarisations_eV": 2.73, "polarisation_of_plasmon_and_onset": "across c", "lowest_plasmon_eV": 13.83, "interband_onset_eV": null, "reflectance_percent": {"450 nm": 47, "550 nm": 52, "633 nm": 52, "650 nm": 52}, "permittivity_at_633_nm": {"ε1": 2.5, "ε2": 20}, "interband_ε2": {"0.5 eV": 29, "0.75 eV": 7.9, "1 eV": 12, "1.25 eV": 20, "1.5 eV": 24, "2 eV": 20, "3 eV": 13, "5 eV": 6.2}, "colour_CIELAB": {"L*": 77, "a*": -1, "b*": 4, "C*": 4}, "sunlight_absorbed_by_an_opaque_piece_percent": 48, "daylight_through_a_10_nm_film_percent": 24, "width_of_hyperbolic_range_eV": 0.0, "absorption_of_a_small_sphere_in_water_um2_per_um3": {"400 to 700 nm": 16, "700 to 1350 nm": 5.1}, "mean_interband_ε2_from_800_to_2500_nm": 16}, "structure": {"cell": {"a": 3.305, "c": 13.361}, "sites": [["Sc", "1a", 0, 0, 0], ["Sc", "2g", 0, 0, 0.2517], ["Hf", "1b", 0, 0, 0.5], ["Zn", "2h", 0.5, 0.5, 0.1275], ["Zn", "2h", 0.5, 0.5, 0.3771]], "relaxed_in": "r²SCAN", "starting_structure": "a calculated one from the Alexandria database"}, "ground_state": {"method": "r²SCAN", "program": "dft", "energy_above_hull_meV_per_atom": 11, "magnetic_order": "none"}, "notes_on_the_results": {"notes": ["The free electrons' plasma energy is 3.56 eV (3.9 across c and 2.7 along c). The plasmon is given for light polarised across c, where the crystal conducts best. That polarisation's ε₁ first rises through zero at 0.84 eV, but with an ε₂ of 10 that is too damped to count as a plasmon. The lowest zero that is sharp, or has little loss, is the plasmon at 13.83 eV. By axis, the lowest plasmons are: none under 8 eV (a zero at 0.84 eV is too damped) across c and 5.09 eV (a zero at 0.90 eV is too damped) along c.", "Up to 8 eV, the mean ε₂ of the transitions between bands has local peaks of 24 at 1.5 eV and 10 at 6.3 eV. For light polarised across c, the ε₂ of the transitions between bands is already over 1 at 0.3 eV, the lowest energy that is looked at, so no onset is given. A clear window, in which it stays under 1 just above the plasmon, is looked for only where the plasmon lies under 5 eV.", "Between 0.5 and 5 eV, a small sphere of it in water absorbs with its most prominent peak at 0.83 eV, where its cross-section for each volume is 8.1 μm² per μm³ and ε is −6.8 + 10i for the polarisation that absorbs most. By 5 eV that cross-section has risen further, to 75. The sphere's plasmon needs ε₁ near −3.5 and a small ε₂.", "From 2.73 eV to 3.01 eV, ε₁ is negative for one polarisation and positive for another, and that is the widest of several such stretches. But to count as hyperbolic it has to be larger in size than ε₂ in both, and no such range is 0.05 eV wide. Within that stretch it comes nearest at 2.88 eV, where ε is −0.46 + 13i across c and 0.39 + 13i along c."]}, "run_times": {"this_property": ["r²SCAN single point with independent-particle optics (8 atoms, 392 k-points, 119 bands, k·p interpolation between the k-points): 93 s on 4 vCPUs (AMD EPYC)."]}}